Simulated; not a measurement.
{"formula": "CaTiS3", "space_group": "Pnma", "property": "relaxed structure and formation energy", "method": {"name": "r²SCAN", "program": "dft", "known_error": "On compounds other than oxides and halides in our tests, it missed measured formation enthalpies by 0.06 eV per atom and volumes by 1.6% on average. Its competing phases and elements may have used any of our builds. Put on one zero, their energies agreed within 0.13 meV per atom in nine of ten, but about one magnetic run in fifty ended in another state."}, "notes": ["A learned potential took the relaxation's first steps, and DFT finished it. No distortion of lower symmetry was looked for, except any that an order of spins or orbitals brings, so the crystal may be unstable against one.", "The hull is built from a list of measured and predicted phases of these elements, in the same method. Most of those were relaxed by a learned potential and then loosely by DFT, which in a few left the potential's cell as it was.", "In our tests the cohesive energies of 22 transition metals missed by 0.4 eV per atom on average, and a compound carries its elements' errors in proportion.", "A label such as S1 counts that element's sites, in the structure's order.", "The formation energy is relative to fcc Ca, ω-Ti (lower in r²SCAN than its usual form) and orthorhombic S₈."], "caution": "Some of these results are doubtful; see the notes after them.", "structure": {"cell": {"a": 6.78, "b": 9.247, "c": 6.36}, "sites": [["Ca", "4c", 0.0926, 0.25, 0.4681], ["Ti", "4a", 0, 0, 0], ["S", "4c", 0.4818, 0.25, 0.6086], ["S", "8d", 0.192, 0.5535, 0.6859]], "relaxed_in": "r²SCAN", "before_relaxation": {"source": "a calculated one from the Alexandria database", "space_group": "Pnma", "cell": {"a": 6.8, "b": 9.274, "c": 6.377}, "sites": [["Ca", "4c", 0.0934, 0.25, 0.4676], ["Ti", "4a", 0, 0, 0], ["S", "4c", 0.4834, 0.25, 0.6076], ["S", "8d", 0.1916, 0.5533, 0.6856]]}}, "values": {"formation_energy_eV_per_atom": -1.817, "energy_above_hull_meV_per_atom": 66, "cohesive_energy_eV_per_atom": 4.94, "band_gap_eV": 0.54, "gap_is_direct": true, "least_direct_gap_eV": 0.54, "density_g_per_cm3": 3.07, "volume_Å3_per_atom": 19.94, "magnetic_order": "none", "dimensions_of_bonding": 3, "is_polar": false, "nearest_neighbours_Å": {"Ti–S": 2.42, "Ca–S": 2.79}, "neighbours": {"Ca": "8 S at 2.79 to 3.20 Å [1 more S at 3.74 Å]", "Ti": "6 S (2 at 2.42, 2 at 2.44 and 2 at 2.45 Å) [TiS₆ octahedron]", "S1": "2 Ti at 2.42 Å (146° apart) and 2 Ca at 2.79 and 2.80 Å", "S2": "2 Ti at 2.44 and 2.45 Å (144° apart) and 3 Ca (1 at 2.83, 1 at 2.94 and 1 at 3.20 Å)"}, "shortest_distances_of_other_pairs_Å": {"Ca–Ti": 3.61}, "lowest_mixture_of_other_formulas": [{"formula": "TiS2", "space_group": "P-3m1", "share_of_atoms": 0.6, "formation_energy_eV_per_atom": -1.498, "structure_is_from": "the Materials Project"}, {"formula": "CaS", "space_group": "Fm-3m", "share_of_atoms": 0.4, "formation_energy_eV_per_atom": -2.461, "structure_is_from": "the Materials Project"}], "energy_above_that_mixture_meV_per_atom": 66}, "notes_on_the_results": {"notes": ["With a gap as narrow as this crystal's, r²SCAN can put the wrong valley lowest, as it does in Ge.", "Through its 8 S, Ca shares faces with 2 Ti, edges with 4 Ca and 4 Ti, and corners with 6 Ca and 2 Ti. Through its 6 S, Ti shares faces with 2 Ca, edges with 4 Ca, and corners with 2 Ca and 6 Ti (Ti–S–Ti 144 to 146°).", "Another structure of this formula, one built by analogy with a form of BaTiS₃, in space group P6_3/mmc, lies 191 meV per atom above the crystal.", "No moments survive from a start with parallel spins.", "The band gap is direct, at Γ.", "At its size, the gap in r²SCAN is typically 20 to 40% too narrow, by our tests, and can be under half the real one."]}, "run_times": {"relaxation_and_ground_state": ["The learned potential PET-MAD, first guess at the structure, which DFT may not use (20 atoms): 12 s on 4 vCPUs (AMD EPYC).", "r²SCAN single point, 2 runs (20 atoms): 21 s (24 k-points, spin-polarised) and 22 s (96 k-points) on 4 vCPUs (AMD EPYC).", "r²SCAN single point (20 atoms, 128 k-points): 10 s on 16 vCPUs (AMD EPYC).", "r²SCAN relaxation (20 atoms, 72 k-points, 5 steps): 10 s on 16 vCPUs (AMD EPYC).", "r²SCAN single point with band energies, 2 runs (20 atoms, 72 k-points): 10 s (bands at 26 k-points) and 15 s (bands at 90 k-points) on 16 vCPUs (AMD EPYC).", "r²SCAN single point with band energies (20 atoms, 72 k-points, bands at 10 k-points): 21 s on 4 vCPUs (AMD EPYC).", "Together these used 17 vCPU-minutes."]}}